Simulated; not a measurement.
{"series": "The ions of Ru(allyl)ₙ(CO)2, in the gas", "what_changes": "the number of allyl ligands, n", "about": "These values are gathered from the members' own records, and the series may have further members that aren't given here. A pair of members is compared in the methods that have both. The methods disagree on it if two put it in opposite orders, each by more than any stated margin, and it's otherwise too close to tell if one is within that margin. Signs are counted likewise. A percentage is null where the mean size is within the margin. Agreement between methods doesn't show that they're right.", "quantities": [{"quantity": "the vertical ionisation energy, in eV", "methods_and_checks": ["Single points in PySCF, in a triple-zeta basis with diffuse functions (quadruple zeta for CCSD(T)), on ωB97X-D3(BJ) structures, with a shared spin–orbit shift and, unless the value is vertical, zero-point energy. A member may never have been made. The check that follows covers only the members that are marked as within it. On 24 measured vertical ionisation energies of transition metals' compounds (d⁰ and d¹⁰ halides and oxides, metallocenes and two carbonyls), ωB97M-V is off by a mean of 0.22 eV (2.3%), which passes the limit of 5% that was set beforehand, as do its trends."], "members": [{"member": "Ru(CO)2", "ωB97M-V": 7.45, "PBE0-D3(BJ)": 7.56, "r²SCAN-D4": 7.63, "B2GP-PLYP-D3(BJ)": 7.89, "CCSD(T)": 7.74}, {"member": "Ru(allyl)(CO)2", "ωB97M-V": 8.35, "PBE0-D3(BJ)": 8.44, "r²SCAN-D4": 8.56, "B2GP-PLYP-D3(BJ)": 8.61, "CCSD(T)": 8.45}, {"member": "Ru(allyl)2(CO)2", "ωB97M-V": 8.25, "PBE0-D3(BJ)": 8.25, "r²SCAN-D4": 8.28, "B2GP-PLYP-D3(BJ)": 8.44}], "agreement": {"margin": 0.05, "all methods": {"on_each_member's_sign": {"agree": 3, "disagree": 0}, "on_each_pair's_order": {"agree": 3, "disagree": 0}}, "PBE0-D3(BJ) against ωB97M-V": {"on_each_member's_sign": {"agree": 3, "disagree": 0}, "on_each_pair's_order": {"agree": 3, "disagree": 0}, "mean_difference": 0.0667, "mean_absolute_difference_as_percent_of_the_mean_size": 0.8, "mean_absolute_difference_in_changes_between_members_as_percent_of_their_mean_size": 12.2}, "r²SCAN-D4 against ωB97M-V": {"on_each_member's_sign": {"agree": 3, "disagree": 0}, "on_each_pair's_order": {"agree": 3, "disagree": 0}, "mean_difference": 0.14, "mean_absolute_difference_as_percent_of_the_mean_size": 1.7, "mean_absolute_difference_in_changes_between_members_as_percent_of_their_mean_size": 20.0}, "B2GP-PLYP-D3(BJ) against ωB97M-V": {"on_each_member's_sign": {"agree": 3, "disagree": 0}, "on_each_pair's_order": {"agree": 3, "disagree": 0}, "mean_difference": 0.297, "mean_absolute_difference_as_percent_of_the_mean_size": 3.7, "mean_absolute_difference_in_changes_between_members_as_percent_of_their_mean_size": 27.8}, "CCSD(T) against ωB97M-V": {"on_each_member's_sign": {"agree": 2, "disagree": 0}, "on_each_pair's_order": {"agree": 1, "disagree": 0}, "mean_difference": 0.195, "mean_absolute_difference_as_percent_of_the_mean_size": 2.5, "mean_absolute_difference_in_changes_between_members_as_percent_of_their_mean_size": 21.1}}}, {"quantity": "the adiabatic ionisation energy, in eV", "methods_and_checks": ["Single points in PySCF, in a triple-zeta basis with diffuse functions (quadruple zeta for CCSD(T)), on ωB97X-D3(BJ) structures, with a shared spin–orbit shift and, unless the value is vertical, zero-point energy. A member may never have been made. Each ion has the lowest form that any start reached. Other isomers weren't searched for, and may lie lower. The check that follows covers only the members that are marked as within it. On 23 measured adiabatic ionisation energies of transition metals' compounds (small oxides, carbonyls, Cp compounds and three monofluorides), ωB97M-V is off by a mean of 0.22 eV (2.9%), which passes the limit of 5% that was set beforehand, as do its trends."], "members": [{"member": "Ru(CO)2", "note": "ωB97M-V is 0.42 eV from CCSD(T) for this value, so the main value is unsure.", "ωB97M-V": 7.21, "PBE0-D3(BJ)": 7.44, "r²SCAN-D4": 7.6, "B2GP-PLYP-D3(BJ)": 7.82, "CCSD(T)": 7.63}, {"member": "Ru(allyl)(CO)2", "ωB97M-V": 7.23, "PBE0-D3(BJ)": 7.31, "r²SCAN-D4": 7.33, "B2GP-PLYP-D3(BJ)": 7.26, "CCSD(T)": 7.2}, {"member": "Ru(allyl)2(CO)2", "ωB97M-V": 7.52, "PBE0-D3(BJ)": 7.57, "r²SCAN-D4": 7.57, "B2GP-PLYP-D3(BJ)": 7.68}], "agreement": {"margin": 0.05, "all methods": {"on_each_member's_sign": {"agree": 3, "disagree": 0}, "on_each_pair's_order": {"agree": 1, "disagree": 1, "too_close_to_tell": 1}}, "PBE0-D3(BJ) against ωB97M-V": {"on_each_member's_sign": {"agree": 3, "disagree": 0}, "on_each_pair's_order": {"agree": 2, "disagree": 0, "too_close_to_tell": 1}, "mean_difference": 0.12, "mean_absolute_difference_as_percent_of_the_mean_size": 1.6, "mean_absolute_difference_in_changes_between_members_as_percent_of_their_mean_size": 58.1}, "r²SCAN-D4 against ωB97M-V": {"on_each_member's_sign": {"agree": 3, "disagree": 0}, "on_each_pair's_order": {"agree": 1, "disagree": 0, "too_close_to_tell": 2}, "mean_difference": 0.18, "mean_absolute_difference_as_percent_of_the_mean_size": 2.5, "mean_absolute_difference_in_changes_between_members_as_percent_of_their_mean_size": 109.7}, "B2GP-PLYP-D3(BJ) against ωB97M-V": {"on_each_member's_sign": {"agree": 3, "disagree": 0}, "on_each_pair's_order": {"agree": 1, "disagree": 1, "too_close_to_tell": 1}, "mean_difference": 0.267, "mean_absolute_difference_as_percent_of_the_mean_size": 3.6, "mean_absolute_difference_in_changes_between_members_as_percent_of_their_mean_size": 187.1}, "CCSD(T) against ωB97M-V": {"on_each_member's_sign": {"agree": 2, "disagree": 0}, "on_each_pair's_order": {"agree": 0, "disagree": 0, "too_close_to_tell": 1}, "mean_difference": 0.195, "mean_absolute_difference_as_percent_of_the_mean_size": 3.1, "mean_absolute_difference_in_changes_between_members_as_percent_of_their_mean_size": null}}}, {"quantity": "the adiabatic electron affinity, in eV", "methods_and_checks": ["Single points in PySCF, in a triple-zeta basis with diffuse functions (quadruple zeta for CCSD(T)), on ωB97X-D3(BJ) structures, with a shared spin–orbit shift and, unless the value is vertical, zero-point energy. A member may never have been made. Each ion has the lowest form that any start reached. Other isomers weren't searched for, and may lie lower. The check that follows covers only the members that are marked as within it. On 36 measured adiabatic electron affinities of transition metals' compounds (mostly oxides and carbonyls, with only two halides), ωB97M-V is off by a mean of 0.20 eV (9.8%), which passes the limit of 12% that was set beforehand, as do its trends."], "members": [{"member": "Ru(CO)2", "ωB97M-V": 1.18, "PBE0-D3(BJ)": 1.37, "r²SCAN-D4": 1.5, "B2GP-PLYP-D3(BJ)": 1.38, "CCSD(T)": 1.32}, {"member": "Ru(allyl)(CO)2", "note": "ωB97M-V is 0.41 eV from CCSD(T) for this value, so the main value is unsure.", "ωB97M-V": 1.54, "PBE0-D3(BJ)": 1.67, "r²SCAN-D4": 1.82, "B2GP-PLYP-D3(BJ)": 2.19, "CCSD(T)": 1.95}, {"member": "Ru(allyl)2(CO)2", "note": "Ru(allyl)2(CO)2⁻ has 1 stretched or broken Ru–C bond (3.66 Å). So this value isn't comparable with an intact ion's.", "ωB97M-V": 0.21, "PBE0-D3(BJ)": 0.37, "r²SCAN-D4": 0.56, "B2GP-PLYP-D3(BJ)": 0.29}], "agreement": {"margin": 0.05, "all methods": {"on_each_member's_sign": {"agree": 3, "disagree": 0}, "on_each_pair's_order": {"agree": 3, "disagree": 0}}, "PBE0-D3(BJ) against ωB97M-V": {"on_each_member's_sign": {"agree": 3, "disagree": 0}, "on_each_pair's_order": {"agree": 3, "disagree": 0}, "mean_difference": 0.16, "mean_absolute_difference_as_percent_of_the_mean_size": 16.4, "mean_absolute_difference_in_changes_between_members_as_percent_of_their_mean_size": 4.5}, "r²SCAN-D4 against ωB97M-V": {"on_each_member's_sign": {"agree": 3, "disagree": 0}, "on_each_pair's_order": {"agree": 3, "disagree": 0}, "mean_difference": 0.317, "mean_absolute_difference_as_percent_of_the_mean_size": 32.4, "mean_absolute_difference_in_changes_between_members_as_percent_of_their_mean_size": 5.3}, "B2GP-PLYP-D3(BJ) against ωB97M-V": {"on_each_member's_sign": {"agree": 3, "disagree": 0}, "on_each_pair's_order": {"agree": 3, "disagree": 0}, "mean_difference": 0.31, "mean_absolute_difference_as_percent_of_the_mean_size": 31.7, "mean_absolute_difference_in_changes_between_members_as_percent_of_their_mean_size": 42.9}, "CCSD(T) against ωB97M-V": {"on_each_member's_sign": {"agree": 2, "disagree": 0}, "on_each_pair's_order": {"agree": 1, "disagree": 0}, "mean_difference": 0.275, "mean_absolute_difference_as_percent_of_the_mean_size": 20.2, "mean_absolute_difference_in_changes_between_members_as_percent_of_their_mean_size": 75.0}}}, {"quantity": "the peak of the total cross section for ionisation by electrons, in Å²", "methods_and_checks": ["The binary-encounter-Bethe (BEB) model, on PySCF's Hartree–Fock orbitals with its threshold moved to DFT's ionisation energy, or on G₀W₀'s levels from ωB97X-D3(BJ). Both have core potentials beyond Ne. On 1 measured peak cross section of a transition metal's compound, BEB on Hartree–Fock's levels is off by 0.30 Å² (2.0%), but that is too few to judge."], "members": [{"member": "Ru(CO)2", "BEB on Hartree–Fock's levels": 11.6, "BEB on G₀W₀'s levels": 13.5}, {"member": "Ru(allyl)(CO)2", "BEB on Hartree–Fock's levels": 17.8, "BEB on G₀W₀'s levels": 20.7}, {"member": "Ru(allyl)2(CO)2", "BEB on Hartree–Fock's levels": 24.9, "BEB on G₀W₀'s levels": 29.0}], "agreement": {"BEB on G₀W₀'s levels against BEB on Hartree–Fock's levels": {"on_each_member's_sign": {"agree": 3, "disagree": 0}, "on_each_pair's_order": {"agree": 3, "disagree": 0}, "mean_difference": 2.97, "mean_absolute_difference_as_percent_of_the_mean_size": 16.4, "mean_absolute_difference_in_changes_between_members_as_percent_of_their_mean_size": 16.5}}}, {"quantity": "the mean static electronic polarisability, in Å³", "methods_and_checks": ["ωB97M-V without its VV10 term, in PySCF, with all electrons in x2c-TZVPPall and diffuse functions. The polarisability is the electronic part alone, from the dipole in small static fields. The check that follows covers only the members that are marked as within it. On 16 measured polarisabilities (of hydrides, halides, three metallocenes and OsO4), ωB97M-V is off by a mean of 0.31 Å³ (3.6%), which passes the limit of 6% that was set beforehand, as do its trends."], "members": [{"member": "Ru(CO)2", "ωB97M-V": 10.3}, {"member": "Ru(allyl)(CO)2", "ωB97M-V": 15.3}, {"member": "Ru(allyl)2(CO)2", "ωB97M-V": 20.1}]}]}